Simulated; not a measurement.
{"formula": "C12H18Fe3N4O18", "space_group": "P-1", "property": "refractive index and optical absorption", "method": {"name": "r²SCAN+U+rVV10 by independent particles, moved to HSE06's gap, without excitons, local fields, phonons or spin–orbit coupling", "program": "dft", "known_error": "We have no test on magnets, and in our tests on 54 other crystals with direct gaps over 1.2 eV, it missed the refractive index measured below the gap by 3% on average."}, "notes": ["In a magnet one shift for all transitions is crude, and those within an ion's own shell, which colour many such crystals, are missing. Local fields would lower the index and the absorption most for light polarised perpendicular to its chains.", "The onsets share the error of HSE06's gap. In our tests on 44 magnetic insulators of 3d metals, HSE06 missed the measured gap, mostly an edge of absorption, by 0.7 eV on average, and was usually too wide.", "Coordinates of k are in the reciprocal axes of the conventional cell.", "The remaining notes are on the crystal's structure and ground state.", "In our tests on oxides, the gap in r²SCAN with a U missed measured ones by 0.5 eV on average, and was about as often too wide as too narrow.", "r²SCAN+U+rVV10 can choose the wrong magnetic order, or give one to a crystal that really has none."], "caution": "Some of these results are doubtful; see the notes after them.", "values": {"refractive_index_at_long_wavelengths": 1.82, "electronic_permittivity": 3.33, "refractive_index_at_589_nm": 1.59, "refractive_index_at_589_nm_by_polarisation": {"at 14° from c": 1.24, "at 16° from a": 1.55, "at 43° from b": 1.9}, "birefringence_at_long_wavelengths": 0.477, "birefringence_at_589_nm": 0.661, "abbe_number": null, "onset_of_direct_absorption_at_1_per_μm_eV": 1.56, "onset_above_band_gap_eV": 0.01, "onset_of_direct_absorption_at_10_per_μm_eV": 1.86, "direct_absorption_at_589_nm_per_μm": 1.6, "efficiency_of_an_ideal_solar_cell_0.5_μm_thick_by_direct_absorption_percent": 22.3}, "structure": {"cell": {"a": 7.266, "b": 8.846, "c": 9.176, "alpha": 109.98, "beta": 109.73, "gamma": 97.98}, "sites": [["N", "2i", 0.1012, 0.1803, 0.2606], ["N", "2i", 0.1079, 0.2705, 0.5383], ["H", "2i", 0.2534, 0.6933, 0.2465], ["H", "2i", 0.3001, 0.8363, 0.4218], ["H", "2i", 0.2968, 0.8629, 0.9569], ["H", "2i", 0.3238, 0.5952, 0.4803], ["H", "2i", 0.3745, 0.9787, 0.1552], ["H", "2i", 0.3742, 0.8261, 0.681], ["H", "2i", 0.3297, -0.0147, 0.6646], ["H", "2i", 0.4776, 0.2646, 0.9767], ["H", "2i", 0.4727, 0.6406, 0.126], ["Fe", "1a", 0, 0, 0], ["Fe", "2i", 0.103, 0.2453, 0.7669], ["C", "2i", 0.0499, 0.1481, 0.3788], ["C", "2i", 0.196, 0.3374, 0.2973], ["C", "2i", 0.2009, 0.427, 0.5715], ["C", "2i", 0.2278, 0.3685, 0.1546], ["C", "2i", 0.2403, 0.556, 0.7453], ["C", "2i", 0.2501, 0.4686, 0.4541], ["O", "2i", 0.0621, 0.9951, 0.6619], ["O", "2i", 0.1336, 0.2477, 0.0078], ["O", "2i", 0.1819, 0.5036, 0.8383], ["O", "2i", 0.2155, 0.7931, 0.2989], ["O", "2i", 0.2828, 0.9603, 0.0399], ["O", "2i", 0.3269, 0.7074, 0.788], ["O", "2i", 0.3385, 0.508, 0.1898], ["O", "2i", 0.4147, 0.9117, 0.6432], ["O", "2i", 0.429, 0.265, 0.8646]], "relaxed_in": "r²SCAN+U+rVV10 (U = 2.5 eV on Fe)", "starting_structure": "a measured one from the Crystallography Open Database"}, "ground_state": {"method": "r²SCAN+U+rVV10", "program": "dft", "energy_above_hull_meV_per_atom": 109, "magnetic_order": "ferrimagnetic", "kind_of_order_is_decided_in_this_method": false}, "notes_on_the_results": {"notes": ["Every transition is moved up by 0.52 eV, which makes the least direct gap 1.56 eV, as in HSE06. That is also its band gap, to within 0.02 eV.", "The transition across r²SCAN+U+rVV10's least direct gap, at the zone-boundary point k = (0, 0, 0.5), is weak: its Kane energy 2|p|²/m is 0.23 eV, as a mean over polarisations. That is summed over the 2 transitions within about 0.03 eV of the lowest. No transition at that point up to 3.0 eV higher has a mean Kane energy of 1 eV.", "Some polarisation reaches 1 per μm at 1.56 eV, and each has done so by 3.29 eV. But they don't all reach it at once until 4.00 eV.", "Up to 9 eV, the mean ε₂, smoothed, has 5 peaks, of which the lowest in energy and the most prominent are 1.6 at 1.8 eV, 1.7 at 4.9 eV, 2.3 at 6.2 eV and 1.8 at 7.2 eV.", "Light of 589 nm lies above the direct gap, so the index there is the real part of a complex one, which we haven't tested and which can change fast with the wavelength. The mean index rises by 0.1394 from 656 to 486 nm, for an Abbe number of 4.2, which doesn't count, since the crystal absorbs at or near those wavelengths.", "Sunlight (AM1.5G) offers 27.4 mA/cm² above the band gap of 1.55 eV, of which a film 500 nm thick on a mirror, with no reflection at its front, absorbs 19.5. With only the radiative loss of a perfect absorber with that gap, a film's efficiency would be 22.3%.", "The remaining notes are on the crystal's structure and ground state.", "Its volume ends 5% smaller than in the measured structure from which it began. The calculation leaves out thermal and zero-point expansion.", "The magnetic order is undecided, since the lowest states are too close to rank with confidence."]}, "run_times": {"this_property": ["HSE06 single point with band energies (55 atoms, 18 k-points, bands at 7 k-points, spin-polarised): 3.8 min on 16 vCPUs (AMD EPYC).", "r²SCAN+U+rVV10 single point with independent-particle optics, 2 runs (55 atoms, 80 k-points, spin-polarised): 7.0 min (1 k-point for the optics, 80 empty bands) and 70 min (141 empty bands) on 16 vCPUs (AMD EPYC).", "Together these used 22 vCPU-hours."]}}